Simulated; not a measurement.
{"formula": "RbClO3", "space_group": "R3m", "property": "the optical frequencies, with the atoms that move in each", "method": {"name": "lattice dynamics at Γ, starting from the crystal as relaxed in r²SCAN+D4", "program": "our DFT code", "run_in": "r²SCAN+D4", "as_run": ["Our DFT code calculated the vibrations at Γ from displacements in r²SCAN+D4, for the relaxed crystal."], "in_general": "The harmonic frequencies at the zone centre of the primitive cell are calculated in the ground state's own method and magnetic order, for a metal or an insulator. They leave out the longitudinal shift, anharmonicity and the rest of the zone, so they can't show that a crystal is stable. Against 15 or more crystals' measurements, r²SCAN's and HSE06's highest frequency was typically 2 or 3% off, more if soft. Our DFT code gives the force constants, or VASP the forces on displaced atoms, from which our own scripts take them. The scripts impose the crystal's symmetry and the acoustic sum rule, and find the modes."}, "notes": ["Our DFT code calculated the vibrations at Γ from displacements in r²SCAN+D4, for the relaxed crystal."], "values": {"lowest_optical_vibration_at_Γ_in_cm⁻¹": 84, "highest_vibration_at_Γ_without_the_longitudinal_shift_in_cm⁻¹": 946}, "structure": {"cell": {"a": 6.05, "c": 8.025}, "sites": [["Rb", "3a", 0, 0, 0], ["Cl", "3a", 0, 0, 0.4656], ["O", "9b", 0.1319, 0.8681, 0.3944]], "relaxed_in": "r²SCAN+D4", "starting_structure": "a measured one from the Crystallography Open Database"}, "notes_on_the_results": {"notes": ["Optical vibrations at Γ in cm⁻¹, each with the element that has the largest share of its kinetic energy: 84 (49% Rb), 106 (×2, 49% Rb), 136 (100% O), 153 (×2, 95% O), 481 (×2, 87% O), 610 (69% O), 939 (73% O), 946 (×2, 61% O). In a polar crystal these are the transverse frequencies.", "Each element's frequency in cm⁻¹, if one of its atoms moved in every primitive cell, all in step, with the other atoms held, as a root mean square over sites and directions: Rb 70, Cl 608 and O 524. The root mean square of all the frequencies at Γ, with the three acoustic ones as zero, is 490 cm⁻¹."]}, "run_times": {"this_calculation": ["Our DFT code, r²SCAN+D4 finite-difference Γ-point phonons with their ground state (5 atoms, 108 k-points): 30 s on 4 vCPUs (Intel Xeon)."]}}